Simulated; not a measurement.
{"formula": "C14H30N8O4Pt", "space_group": "P-1", "property": "orbital make-up of the electronic states", "method": {"name": "r²SCAN+rVV10, with Löwdin's projections of the states", "program": "our DFT code", "known_error": "In our tests on 61 crystals, our DFT code and VASP agreed within 0.05 eV on a centre and 1 point on a share nine times in ten, but another choice of orbitals often changes a share by 10 to 60% of itself, and typically moves a centre by 0.1 eV, or by 0.3 for an early metal's d and 0.7 for a metal's p."}, "notes": ["Our DFT code projects the states on free atoms' orbitals, made orthogonal by Löwdin's method, and our own script averages over energy, so counts and shares are approximate.", "A shell's centre is the mean energy of the middle 80% of its filled states, over all its element's atoms, and its marks are the means around their 10% and 90% points. Its count includes its share of the bonds, so a formally empty shell has one too.", "What a shell has below the lowest energy that is counted, as in the 2s bands of N, O and F, is left out, so its count can be short.", "Energies are from the valence-band top, and states are counted down to −12 eV. A shell may have gaps between its marks, so its centre is a mean and needn't be a level. Weight in a distant band can pull a mark far out, and the centre too.", "The shares of the highest filled and the lowest empty state are means over any states that are degenerate with them. Those within 0.3 eV can differ, since a flatter band nearby can outweigh that state.", "The rest of the states lies in shells that aren't named, such as most elements' outer s, or in no orbital, as between the atoms. Most metals' empty p shells aren't projected on, so their neighbours' counts and shares take in part of that weight.", "These states are calculated without spin–orbit coupling, which would split Pt 5d.", "The remaining notes are on the crystal's structure and ground state.", "In a crystal of molecules, the gap in r²SCAN+rVV10 was typically 35 to 45% narrower than by G₀W₀ in our tests."], "values": {"filled_shells": {"Pt 5d": {"electrons_per_atom": 8.5, "centre_eV": -1.94, "lower_mark_eV": -6.2, "upper_mark_eV": -0.5}, "C 2p": {"electrons_per_atom": 2.6, "centre_eV": -6.25, "lower_mark_eV": -9.1, "upper_mark_eV": -3.0}, "O 2p": {"electrons_per_atom": 4.6, "centre_eV": -4.23, "lower_mark_eV": -8.1, "upper_mark_eV": -1.8}, "N 2p": {"electrons_per_atom": 3.6, "centre_eV": -5.49, "lower_mark_eV": -9.6, "upper_mark_eV": -1.6}, "H 1s": {"electrons_per_atom": 0.6, "centre_eV": -6.26, "lower_mark_eV": -8.9, "upper_mark_eV": -3.2}}, "shares_within_0.3_eV_of_the_valence_band_top_percent": {"N 2p": 44, "Pt 5d": 38, "C 2p": 15, "H 1s": 1, "the rest": 1}, "shares_within_0.3_eV_of_the_conduction_band_bottom_percent": {"C 2p": 62, "N 2p": 27, "H 1s": 2, "the rest": 8}, "shares_of_the_highest_filled_state_percent": {"N 2p": 44, "Pt 5d": 36, "C 2p": 16, "H 1s": 2, "the rest": 1}, "shares_of_the_lowest_empty_state_percent": {"C 2p": 63, "N 2p": 24, "H 1s": 3, "the rest": 9}}, "structure": {"cell": {"a": 6.872, "b": 7.337, "c": 9.814, "alpha": 109.59, "beta": 99.74, "gamma": 97.18}, "sites": [["Pt", "1a", 0, 0, 0], ["C", "2i", 0.1528, 0.4079, 0.6973], ["C", "2i", 0.157, 0.742, 0.74], ["C", "2i", 0.2356, 0.7232, 0.6103], ["C", "2i", 0.2609, 0.1925, 0.4836], ["C", "2i", 0.2679, 0.5447, 0.5304], ["C", "2i", 0.3707, 0.3094, 0.1022], ["C", "2i", 0.3765, 0.8044, 0.1827], ["O", "2i", 0.1117, 0.2559, 0.7284], ["O", "2i", 0.2965, 0.7525, 0.2917], ["N", "2i", 0.1188, 0.9124, 0.8204], ["N", "2i", 0.1184, 0.582, 0.7784], ["N", "2i", 0.1539, 0.2777, 0.0371], ["N", "2i", 0.2325, 0.3868, 0.5728], ["H", "2i", 0.0851, 0.3756, 0.1058], ["H", "2i", 0.147, 1.0172, 0.7762], ["H", "2i", 0.1353, 0.2987, 0.9377], ["H", "2i", 0.1272, 0.0822, 0.4639], ["H", "2i", 0.1536, 0.7587, 0.2762], ["H", "2i", 0.2641, 0.8462, 0.5743], ["H", "2i", 0.2831, 0.1958, 0.3773], ["H", "2i", 0.2971, 0.7083, 0.0694], ["H", "2i", 0.3206, 0.5193, 0.4289], ["H", "2i", 0.3698, 0.9569, 0.193], ["H", "2i", 0.3921, 0.1538, 0.539], ["H", "2i", 0.3919, 0.3137, 0.2158], ["H", "2i", 0.4333, 0.1876, 0.0388], ["H", "2i", 0.4512, 0.4478, 0.1031], ["H", "2i", 0.4658, 0.2101, 0.8009]], "relaxed_in": "r²SCAN+rVV10", "starting_structure": "a measured one from the Crystallography Open Database"}, "ground_state": {"method": "r²SCAN+rVV10", "program": "our DFT code", "energy_above_hull_meV_per_atom": 138, "magnetic_order": "none"}, "notes_on_the_results": {"notes": ["The remaining notes are on the crystal's structure and ground state.", "Its volume ends 6% smaller than in the measured structure from which it began. The calculation leaves out thermal and zero-point expansion."]}, "run_times": {"this_property": ["Our DFT code, r²SCAN+rVV10 single point with density of states (57 atoms, 48 k-points, 432-point k-mesh for the density of states): 82 s on 16 vCPUs (AMD EPYC)."]}}